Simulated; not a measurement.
{"formula": "TlAlTiO4", "space_group": "Imm2", "property": "Bader charges", "method": {"name": "r²SCAN, with Bader's analysis of the density", "program": "our DFT code", "known_error": "In our tests on over 100 crystals, our DFT code's and VASP's mean charges of an element differed by 0.01 e in the median, and by about 0.3 e at most, in perchlorates, where our DFT code's match a calculation with all the electrons."}, "notes": ["Sites are numbered by element in the order of the structure's list, and are given only where an element's atoms differ by 0.05 e or more.", "A Bader charge is not an oxidation state: in a salt it's usually smaller, and in an alloy it also counts how the atoms share the space.", "Our own script averages the atoms' charges, and gives any maximum of the density on a bond between two like atoms of a non-metal or metalloid to those atoms.", "The values leave out spin–orbit coupling.", "The remaining notes are on the crystal's structure and ground state.", "In a wide-gap oxide of Ti, V, Nb, Ta, Mo or W, the gap in r²SCAN is typically 0 to 15% below the measured edge of absorption, by our tests.", "With spin–orbit coupling a gap in r²SCAN is usually too narrow, so it needn't be nearer the real one than the gap without."], "values": {"mean_charges_e": {"Tl": 0.79, "Al": 2.57, "Ti": 2.27, "O": -1.41}, "charges_of_unlike_sites_e": {"O1": -1.69, "O2": -1.19, "O3": -1.39, "O4": -1.4}, "mean_basin_volumes_Å3": {"Tl": 33.4, "Al": 3.6, "Ti": 8.4, "O": 18.4}}, "structure": {"cell": {"a": 5.708, "b": 8.396, "c": 9.946}, "sites": [["Tl", "2a", 0, 0, 0], ["Tl", "2b", 0, 0.5, 0.1586], ["Al", "4d", 0, 0.1939, 0.395], ["Ti", "4d", 0, 0.2845, 0.7393], ["O", "2a", 0, 0, 0.3461], ["O", "2b", 0, 0.5, 0.7422], ["O", "4d", 0, 0.2187, 0.5698], ["O", "8e", 0.2457, 0.2978, 0.3267]], "relaxed_in": "r²SCAN", "starting_structure": "a calculated one, made by putting other elements into a structure from the Materials Project or the Crystallography Open Database and relaxing it with the learned potential PET-OMat"}, "ground_state": {"method": "r²SCAN", "program": "our DFT code", "energy_above_hull_meV_per_atom": 49, "magnetic_order": "none"}, "run_times": {"this_property": ["Our DFT code, r²SCAN single point with Bader charges (14 atoms, 192 k-points): 44 s on 4 vCPUs (Intel Xeon)."]}}